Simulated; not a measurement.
{"formula": "Ca2Ge", "space_group": "Pnma", "property": "point defect", "of": {"defect": "interstitial H"}, "method": {"name": "HSE06 supercell at one k-point, with the atoms held where r²SCAN left them after a search in PBEsol, and corrected for its size", "program": "VASP 6.6.1, with our DFT code for the band gap and the permittivities, our DFT code for the step to the valence-band top, and pydefect 0.10.1 for the correction", "known_error": "Hydrogen's levels were 0.09 eV from measured ones on average in eight semiconductors. Any check of this hybrid's levels against measurement, here or in the notes, used r²SCAN's step from the supercell's highest filled level to the valence-band top. None was repeated with the hybrid's own step, which is used here. That step is calculated in our DFT code, and is taken to be the same in VASP."}, "notes": ["Charges from +1 to −1 were calculated, in a supercell of 48 atoms whose images lie 11.8 Å apart. There, at one mean-value k-point, away from Γ, VASP relaxed twelve defect structures with PBEsol, and then, with r²SCAN, the best at each charge that the defect held. A relaxation stops, often at its first step in the second functional, once it is predicted to gain under 4 meV more in the first or 8 meV in the second, and that gain is counted. One that runs out of steps may have up to 50 meV left. The size correction (after Kumagai and Oba) uses a static permittivity of 23 to 27 by axis.", "Only its likeliest places were calculated, so a lower one may have been missed. Only the nearest neighbours are listed, so longer bonds may be left out."], "caution": "Some of these results are doubtful; see the notes after them.", "values": {"host_band_gap_eV": 0.74, "stable_charges": [1, -1], "transition_levels": [{"charges": "+1/-1", "above_valence_band_eV": 0.17, "below_conduction_band_eV": 0.57}]}, "structure": {"cell": {"a": 7.654, "b": 4.832, "c": 9.015}, "sites": [["Ca", "4c", 0.0188, 0.25, 0.1768], ["Ca", "4c", 0.1531, 0.25, 0.5757], ["Ge", "4c", 0.2536, 0.25, 0.8966]], "relaxed_in": "r²SCAN", "starting_structure": "a calculated one from the Materials Project"}, "ground_state": {"method": "r²SCAN", "program": "our DFT code", "energy_above_hull_meV_per_atom": 0, "magnetic_order": "none"}, "notes_on_the_results": {"notes": ["VASP then ran HSE06 on two of the defect's structures and on the perfect cell, with the atoms held. Those are the states that were stable in r²SCAN or might become so, and the hybrid hasn't tested any other charge. The valence-band top is the perfect cell's highest level, moved by HSE06's own step from its k-point to the true top, and the gap of 0.7 eV is HSE06's by our DFT code. The step from the perfect cell's highest filled level to the valence-band top is 0.17 eV, by two HSE06 runs in our DFT code on r²SCAN's structures: the perfect supercell at its one k-point, and the crystal's own cell on a k-mesh. Having only one k-point shifts that level, usually downwards through the exact exchange, and counting the step from it cancels that error.", "As the Fermi level rises through the gap, the defect's charge goes from +1 to −1. (+1/−1) lies 0.17 eV above the valence-band top and 0.57 eV below the conduction-band bottom. It takes more than one electron at once (negative U), and there the charge 0 lies 0.17 eV higher by a hydrogen-like estimate.", "Counting from the valence-band top, the study from r²SCAN's energies, in the same gap, has (+1/−1) at 0.12 eV.", "At a charge of +1, it has 1 Ge at 1.65 Å. At a charge of −1, it has 4 Ca at 2.13 to 2.28 Å.", "Another form of this crystal is 1 meV per atom lower, so this one may be unstable to a distortion that this supercell can't hold.", "The remaining notes are on the crystal's structure and ground state.", "At its size, the gap in r²SCAN is typically 20 to 40% too narrow, by our tests, and can be under half the real one."]}, "run_times": {"this_property": ["Our DFT code, r²SCAN single point (12 atoms, 45 k-points): 9 s on 4 vCPUs (AMD EPYC).", "Our DFT code, HSE06 single point with band energies (12 atoms, 54 k-points, bands at 3 k-points): 2.9 min on 16 vCPUs (AMD EPYC).", "Our DFT code, r²SCAN single point with band energies (12 atoms, 72 k-points, bands at 4 k-points): 10 s on 4 vCPUs (AMD EPYC).", "Our DFT code, r²SCAN DFPT Γ-point phonons, permittivity and Born charges with their ground state (12 atoms, 120 k-points, further k-points of its own for the field's response): 1.8 min on 16 vCPUs (AMD EPYC).", "pydefect, finite-size charge corrections, 14 runs: 2 s each on 4 vCPUs (AMD EPYC), summing to 28 s.", "Our DFT code, HSE06 single point of the perfect supercell for the step to the valence-band top (48 atoms, 1 k-point): 20 s on 16 vCPUs (Intel Xeon).", "Our DFT code, HSE06 single point with band edges for the step to the valence-band top (12 atoms, 60 k-points): 24 s on 16 vCPUs (Intel Xeon).", "Its runs, timed or not, include those on the perfect crystal, and the semilocal search for the defect's structures."]}}